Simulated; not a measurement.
{"formula": "Ag2HgSiTe2Se2", "space_group": "C2", "property": "Seebeck coefficient against doping and temperature", "of": {"carriers": "holes"}, "method": {"name": "Boltzmann equation at a constant relaxation time, on r²SCAN's bands with spin–orbit coupling and without rVV10", "program": "The DFT code and BoltzTraP2 26.3.1", "known_error": "In our tests on 18 doped crystals with gaps under 1 eV in r²SCAN, it missed 76 measured coefficients by 24 μV/K in the median, and nine in ten by under 100."}, "notes": ["BoltzTraP2 interpolated the bands from 392 k-points that symmetry leaves distinct, and misses further points near the edges by about 1 meV.", "The undoped values hang on the gap, and the coefficient above all on the assumption that electrons and holes have the same relaxation time. At 300 K they hold only for a perfect crystal, since a real one's defects can outnumber so few carriers.", "Each mass is that of one parabolic band with as many holes and the same conductivity or Seebeck coefficient. Those are of the holes alone, and count the undoped crystal's own among them.", "The values without an axis are for grains of all orientations side by side. In so low a symmetry the axes are the conductivity's principal ones, which are found anew at each doping and temperature.", "While one sign of carrier conducts, the coefficient depends on how the relaxation time changes with energy, and not on its length. The second set of values has scattering in proportion to the density of states, which in doped crystals missed measurements by more, nearly always falling short, and sometimes had the wrong sign.", "Doping only moves the Fermi level in the static crystal's bands, which is crude at 10²¹ per cm³. Phonon drag and polarons are left out, and whether the crystal can be so doped or so heated isn't calculated.", "The remaining notes are on the crystal's structure and ground state.", "r²SCAN+rVV10 puts Cu's and Ag's filled d levels too high, so such a compound's gap is typically 0.6 to 1.1 eV too narrow, and can close.", "With spin–orbit coupling a gap in r²SCAN+rVV10 is usually too narrow, so it needn't be nearer the real one than the gap without."], "caution": "Some of these results are doubtful; see the notes after them.", "values": {"net_doping_per_cm3": [1e+18, 1e+19, 1e+20, 1e+21], "seebeck_coefficient_microvolt_per_K": {"300 K": [442, 260, 146, 70], "600 K": [499, 431, 257, 114], "900 K": [-150, 343, 316, 143]}, "seebeck_coefficient_with_scattering_by_density_of_states_microvolt_per_K": {"300 K": [330, 145, 21, 33], "600 K": [-147, 262, 110, 51], "900 K": [-282, -208, 158, 70]}, "seebeck_coefficient_by_axis_microvolt_per_K": {"best conducting": {"300 K": [419, 235, 113, 74], "600 K": [490, 394, 226, 116], "900 K": [-149, 358, 326, 144]}, "second": {"300 K": [458, 280, 171, 66], "600 K": [524, 455, 276, 107], "900 K": [-174, 341, 295, 137]}, "third": {"300 K": [510, 326, 184, 71], "600 K": [474, 471, 284, 118], "900 K": [-119, 322, 332, 152]}}, "conductivity_over_relaxation_time_1e18_per_ohm_m_s": {"300 K": [0.054, 0.5, 3.8, 29], "600 K": [0.04, 0.35, 3.2, 26], "900 K": [0.28, 0.35, 2.8, 23]}, "conductivity_over_relaxation_time_by_axis_1e18_per_ohm_m_s": {"best conducting": {"300 K": [0.095, 0.87, 5.3, 37], "600 K": [0.053, 0.47, 4.0, 33], "900 K": [0.32, 0.41, 3.3, 29]}, "second": {"300 K": [0.048, 0.45, 3.9, 29], "600 K": [0.043, 0.38, 3.7, 27], "900 K": [0.31, 0.39, 3.1, 24]}, "third": {"300 K": [0.02, 0.2, 2.2, 20], "600 K": [0.025, 0.21, 2.1, 19], "900 K": [0.21, 0.25, 1.9, 17]}}, "undoped_seebeck_coefficient_microvolt_per_K": {"300 K": -465, "600 K": -281, "900 K": -218}, "undoped_seebeck_coefficient_with_scattering_by_density_of_states_microvolt_per_K": {"300 K": -804, "600 K": -411, "900 K": -270}, "undoped_seebeck_coefficient_by_axis_microvolt_per_K": {"best conducting": {"300 K": -296, "600 K": -251, "900 K": -222}, "second": {"300 K": -511, "600 K": -277, "900 K": -244}, "third": {"300 K": -695, "600 K": -326, "900 K": -175}}, "undoped_conductivity_over_relaxation_time_1e18_per_ohm_m_s": {"300 K": 7.7e-05, "600 K": 0.03, "900 K": 0.32}, "undoped_conductivity_over_relaxation_time_by_axis_1e18_per_ohm_m_s": {"best conducting": {"300 K": 9.9e-05, "600 K": 0.034, "900 K": 0.36}, "second": {"300 K": 7.6e-05, "600 K": 0.032, "900 K": 0.35}, "third": {"300 K": 5.8e-05, "600 K": 0.025, "900 K": 0.24}}, "undoped_carriers_of_each_sign_per_cm3": {"300 K": 320000000000000.0, "600 K": 1.6e+17, "900 K": 2.1e+18}, "fermi_level_below_the_valence_band_top_eV": {"300 K": [-0.06, 0.0, 0.09, 0.23], "600 K": [-0.22, -0.1, 0.03, 0.21], "900 K": [-0.33, -0.22, -0.04, 0.18]}, "conductivity_mass_in_electron_masses": {"300 K": [0.52, 0.56, 0.75, 0.98], "600 K": [0.79, 0.8, 0.87, 1.1], "900 K": [0.99, 0.99, 1.0, 1.2]}, "seebeck_mass_in_electron_masses": {"300 K": [0.67, 0.74, 1.3, 2.4], "600 K": [1.4, 1.4, 1.7, 2.1], "900 K": [1.8, 1.8, 1.8, 1.9]}, "highest_power_factor_over_relaxation_time_1e10_W_per_m_K2_s": {"300 K": 15, "600 K": 36, "900 K": 49}, "doping_at_that_power_factor_per_cm3": {"300 K": 7e+20, "600 K": 7e+20, "900 K": 7e+20}, "seebeck_coefficient_at_that_power_factor_microvolt_per_K": {"300 K": 84, "600 K": 138, "900 K": 166}, "with_a_coefficient_of_at_least_100_microvolt_per_K": {"highest_power_factor_over_relaxation_time_1e10_W_per_m_K2_s": {"300 K": 14}, "doping_at_that_power_factor_per_cm3": {"300 K": 4e+20}, "seebeck_coefficient_at_that_power_factor_microvolt_per_K": {"300 K": 101}}, "gap_of_these_bands_eV": 0.49}, "structure": {"cell": {"a": 13.377, "b": 6.056, "c": 6.024, "beta": 115.11}, "sites": [["Ag", "4c", 0.2454, 0, 0.292], ["Hg", "2a", 0, 0.609, 0], ["Si", "2b", 0, 0.0854, 0.5], ["Te", "4c", 0.1346, 0.8299, 0.8264], ["Se", "4c", 0.1062, 0.2772, 0.3553]], "relaxed_in": "r²SCAN+rVV10", "starting_structure": "a calculated one from the Open Quantum Materials Database"}, "ground_state": {"method": "r²SCAN+rVV10", "program": "dft", "energy_above_hull_meV_per_atom": 67, "magnetic_order": "none"}, "notes_on_the_results": {"notes": ["The undoped crystal's own electrons and holes change the coefficient by 10 μV/K or more up to 10¹⁸ per cm³ at 600 K and up to 10¹⁹ at 900 K, and the second set's often at heavier doping and lower temperature too. Those values, of which some even have their sign reversed, hang on the gap, and on giving electrons and holes the same relaxation time. r²SCAN usually makes a gap too narrow. HSE06 gives these bands a gap of 0.88 eV.", "The bands have a gap of 0.49 eV, against a gap of 0.60 eV without spin–orbit coupling.", "Within 0.3 eV of their top, the valence bands have maxima at a point near k = (0.03, 0, 0.01) (one valley, in one spin–orbit branch), at a point near k = (0, 0.44, 0.5) (2 valleys, in one spin–orbit branch, 0.09 eV lower), at a point near k = (0, 0.44, 0.5) (2 valleys, in one spin–orbit branch, 0.17 eV lower) and at a point near k = (0.08, 0, −0.03) (2 valleys, in one spin–orbit branch, 0.18 eV lower). Here k is in the reciprocal axes of the conventional cell. Valleys with a barrier of under 15 meV between them count as one. Where the coupling parts the spins, a valley that is named for a point may lie beside it.", "The highest power factor is sought among the dopings of 10¹⁷ to 10²¹ per cm³ that give the coefficient the carriers' own sign, and leave the Fermi level within 0.5 eV of the gap. At 300 K its coefficient is under 100 μV/K in size, so the carriers' own conduction of heat would leave a poor thermoelectric."]}, "run_times": {"this_property": ["r²SCAN single point, 2 runs (8 atoms): 14 s (48 k-points) and 39 s (200 k-points) on 4 vCPUs (AMD EPYC).", "r²SCAN single point with band energies (8 atoms, 120 k-points, bands at 179 k-points): 18 s on 16 vCPUs (AMD EPYC).", "r²SCAN single point with band energies, 3 runs (8 atoms, 120 k-points): from 20 s (bands at 6 k-points) to 32 s (bands at 34 k-points) on 4 vCPUs (AMD EPYC), summing to 81 s.", "r²SCAN+SOC single point with band energies, 4 runs (8 atoms, 96 k-points): from 30 s (bands at 34 k-points) to 67 s (bands at 153 k-points) on 16 vCPUs (AMD EPYC), summing to 3.2 min.", "BoltzTraP2, band interpolation and Boltzmann transport (8 atoms, 10 bands, 392 irreducible k-points): 23 s on 4 vCPUs (AMD EPYC).", "BoltzTraP2, band interpolation and search for valleys (8 atoms, 10 bands, 392 irreducible k-points): 19 s on 4 vCPUs (AMD EPYC).", "Together these used 68 vCPU-minutes."]}}